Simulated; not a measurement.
{"material": "Rh(111) on LaScO₃(100) (orthorhombic perovskite structure)", "family": "metal films on oxides and halides", "design": {"metal": "Rh(111)", "substrate": "LaScO3(100)"}, "interface": "Rh(111) on LaScO₃(100) (orthorhombic perovskite structure)", "metal_structure": "fcc", "model": "A clean film on a clean face, at 0 K. It is strained to a common cell with at least six of its atoms to a layer, and never to a smaller one or a multiple of that, even where the two lattices match, so it usually meets the face at many different sites. The work of adhesion is the work to part them, or twice the metal's surface energy if that is less. The contact angle follows from it by the Young–Dupré equation.", "method": "r²SCAN+rVV10 with PAW at 450 eV, in the DFT code. The learned potential PET-MAD searched for the face's reconstruction and the film's placing, and DFT relaxed the lowest that it found, with the ceramic's lower half held and the film's outer layers rigid. There is no dipole correction. Each material's crystal and surface energy, and an insulator's band edges, were calculated once beforehand, and aren't among this design's timed runs.", "check_against_measurements": {"summary": "The work of adhesion was compared with published wetting, mostly read at second hand (Harding 1970, Ogino 1973, Li 1992, Gladkikh 2015, and others). Nearly all is of liquid drops, whose works were divided by 0.78, the median ratio of the liquids' measured tensions to the calculated surface energies. On 46 pairs, changes were 0.73 J/m² off, against 0.84 for predicting none, but changes of substrate alone were no better than predicting none, and Fe, Co and Ni on silica came out about 1 J/m² too low. So the least change is supported only for a change of metal. A single contact angle, fitted to all pairs, does better, at 0.60. Pairs that reacted in the laboratory were left out, though some are allowed here, such as Ti on MgO. The angle was not scored, and the height and the barrier are unchecked. Three pairs that were found later, on Y₂O₃ and BaTiO₃, were missed by 0.4 to 0.6 J/m², and leave those figures nearly as they are. Only 16 of the listed crystals were compared, so the rest are unchecked, as are films of Sb, Bi and compounds.", "properties": {"work of adhesion": {"bar": "missed, with an error in a change of 0.73 J/m² where at most 0.45 was allowed, and 73% of signs right where 80% were needed", "least_change_taken_as_resolved": "0.8 J/m²"}}, "failed": {"a work of adhesion's change between two substrates": "an error in a change of 0.68 J/m², against a bar of 0.45 and 0.60 for predicting no change"}}, "work_of_adhesion_J_per_m2": 1.61, "work_to_part_J_per_m2": 1.61, "work_to_part_before_sides_relax_J_per_m2": 2.0, "work_to_part_by_PET_MAD_J_per_m2": 1.2, "given_back_as_sides_relax_J_per_m2": {"film": 0.11, "ceramic": 0.28}, "contact_angle_degrees": 113, "metal_surface_energy_J_per_m2": 2.67, "ceramic_surface_energy_mean_of_both_faces_J_per_m2": 1.45, "first_layer_above_highest_ceramic_atom_angstrom": 1.75, "first_layer_to_nearest_ceramic_atom": {"Rh–O": {"least_angstrom": 2.02, "mean_angstrom": 2.67, "film_atoms": 15, "film_atoms_near_the_least": 6, "near_means_within_angstrom": 0.35}, "Rh–La": {"least_angstrom": 2.9, "mean_angstrom": 3.54, "film_atoms": 15, "film_atoms_near_the_least": 2, "near_means_within_angstrom": 0.35}, "Rh–Sc": {"least_angstrom": 2.93, "mean_angstrom": 3.44, "film_atoms": 15, "film_atoms_near_the_least": 6, "near_means_within_angstrom": 0.35}}, "in_the_top_angstrom_of_a_cell_of_the_bare_face": "4 O, 1 La and 2 Sc", "area_angstrom2": 91.4, "film_principal_strains": [0.0519, -0.0673], "angle_as_laid_between_film_shortest_in_plane_bond_and_face_shortest_repeat_degrees": 25.4, "k_mesh": [3, 2, 1], "electron_barrier_with_HSE06_edges_eV": 2.81, "ceramic_HSE06_gap_on_its_mesh_eV": 5.86, "barrier_range_over_the_middle_atoms_eV": 0.27, "barrier_definition": "The bulk's HSE06 conduction edge, lined up on the electrostatic potential at the slab's middle atoms, less the slab's r²SCAN+rVV10 Fermi level. The range is the span of those atoms' line-ups. That span is between single sites of a thin, relaxed slab, and isn't the mean's error. In 173 test designs the innermost atoms alone moved the mean by at most about 0.25 eV.", "bulk_HSE06_and_r2SCAN_edges_seconds_on_16_CPUs": 309, "crystals": ["LaScO₃ is indexed in Pnma, with a = 5.776 Å, b = 8.071 Å, c = 5.665 Å, as DFT relaxed it. It started from the Crystallography Open Database's entry 1532823, which PET-MAD relaxed first."], "structure_relaxed_by_PET_MAD": {"cell_angstrom": [[-8.071, 0.0, 0.0], [0.0, -11.329, 0.0], [0.0, 0.0, 30.005]], "elements": ["O", "O", "O", "O", "La", "La", "O", "O", "Sc", "Sc", "Sc", "Sc", "O", "O", "La", "La", "O", "O", "O", "O", "O", "O", "O", "O", "La", "La", "O", "O", "Sc", "Sc", "Sc", "Sc", "O", "O", "La", "La", "O", "O", "O", "O", "O", "O", "O", "O", "La", "La", "O", "O", "Sc", "Sc", "Sc", "Sc", "O", "O", "La", "La", "O", "O", "O", "O", "O", "O", "O", "O", "La", "La", "O", "O", "Sc", "Sc", "Sc", "Sc", "O", "O", "La", "La", "O", "O", "O", "O", "Rh", "Rh", "Rh", "Rh", "Rh", "Rh", "Rh", "Rh", "Rh", "Rh", "Rh", "Rh", "Rh", "Rh", "Rh", "Rh", "Rh", "Rh", "Rh", "Rh", "Rh", "Rh", "Rh", "Rh", "Rh", "Rh", "Rh", "Rh", "Rh", "Rh", "Rh", "Rh", "Rh", "Rh", "Rh", "Rh", "Rh", "Rh", "Rh", "Rh", "Rh", "Rh", "Rh", "Rh", "Rh", "Rh", "Rh", "Rh", "Rh", "Rh", "Rh", "Rh", "Rh", "Rh", "Rh", "Rh", "Rh", "Rh", "Rh", "Rh"], "positions_angstrom": [[-4.155, -4.773, 5.501], [-4.155, -10.438, 5.501], [-7.952, -4.773, 5.5], [-7.952, -10.438, 5.5], [-2.018, -11.22, 6.211], [-2.018, -5.555, 6.211], [-6.054, -2.327, 6.114], [-6.054, -7.992, 6.114], [-7.97, -2.997, 6.434], [-7.97, -8.661, 6.434], [-4.138, -2.997, 6.433], [-4.138, -8.661, 6.433], [-2.018, -3.208, 6.499], [-2.018, -8.872, 6.499], [-6.055, -5.694, 6.536], [-6.055, -0.03, 6.536], [-3.653, -1.199, 7.526], [-3.653, -6.863, 7.526], [-0.382, -1.199, 7.526], [-0.382, -6.863, 7.526], [-4.447, -3.946, 8.154], [-4.447, -9.61, 8.154], [-7.659, -3.947, 8.153], [-7.659, -9.612, 8.153], [-2.019, -2.731, 8.971], [-2.019, -8.396, 8.971], [-6.054, -0.566, 9.076], [-6.054, -6.23, 9.076], [-8.049, -5.694, 9.234], [-8.049, -0.029, 9.234], [-4.059, -5.694, 9.233], [-4.059, -0.029, 9.233], [-2.018, -5.135, 9.326], [-2.018, -10.8, 9.326], [-6.054, -2.891, 9.602], [-6.054, -8.556, 9.602], [-3.618, -1.675, 10.446], [-3.618, -7.339, 10.446], [-0.418, -1.675, 10.446], [-0.418, -7.339, 10.446], [-4.446, -4.512, 10.973], [-4.433, -10.188, 10.995], [-7.658, -4.507, 10.969], [-7.677, -10.185, 10.996], [-2.019, -0.074, 11.833], [-2.019, -5.715, 11.888], [-6.05, -2.282, 11.998], [-6.053, -8.01, 12.064], [-0.011, -2.838, 12.161], [-0.028, -8.507, 12.182], [-4.026, -2.844, 12.155], [-4.011, -8.519, 12.194], [-2.018, -3.374, 12.3], [-2.017, -9.074, 12.384], [-6.06, -5.593, 12.427], [-6.063, -11.267, 12.421], [-3.626, -1.104, 13.3], [-3.622, -6.826, 13.358], [-0.417, -1.09, 13.303], [-0.369, -6.771, 13.281], [-4.414, -4.034, 13.859], [-4.379, -9.657, 13.962], [-7.642, -4.017, 13.827], [-7.758, -9.649, 13.992], [-2.048, -2.807, 14.754], [-2.006, -8.561, 14.87], [-6.064, -0.475, 14.793], [-6.031, -6.079, 14.824], [-0.07, -5.673, 15.021], [-0.011, -0.107, 15.107], [-3.953, -5.713, 15.057], [-4.045, -0.086, 15.068], [-2.014, -5.115, 15.048], [-2.031, -10.952, 15.393], [-6.04, -2.872, 15.256], [-6.078, -8.399, 15.22], [-3.876, -1.966, 15.891], [-3.766, -7.511, 16.121], [-0.173, -2.0, 15.852], [-0.219, -7.468, 15.942], [-9.35, -8.979, 18.115], [-10.419, -11.132, 17.496], [-8.732, -2.157, 17.808], [-9.896, -4.411, 17.924], [-11.081, -6.634, 17.992], [-11.995, -8.975, 17.678], [-13.243, -11.136, 17.927], [-11.557, -2.067, 17.898], [-12.59, -4.379, 17.926], [-13.769, -6.579, 18.049], [-6.631, -8.947, 18.036], [-7.803, -11.145, 18.071], [-14.201, -2.108, 18.117], [-7.198, -4.403, 17.948], [-8.305, -6.709, 17.848], [-8.008, -8.156, 20.185], [-9.118, -10.415, 20.228], [-7.503, -1.35, 20.201], [-8.605, -3.606, 20.098], [-9.665, -5.9, 20.059], [-10.729, -8.155, 20.2], [-11.727, -10.42, 19.878], [-10.148, -1.344, 19.978], [-11.254, -3.589, 20.109], [-12.355, -5.858, 20.182], [-13.374, -8.158, 20.148], [-6.387, -10.421, 20.201], [-12.828, -1.336, 20.182], [-13.941, -3.621, 20.188], [-7.013, -5.863, 20.148], [-6.701, -7.392, 22.317], [-7.777, -9.658, 22.317], [-6.163, -0.595, 22.317], [-7.239, -2.861, 22.317], [-8.315, -5.127, 22.317], [-9.391, -7.392, 22.317], [-10.468, -9.658, 22.317], [-8.853, -0.595, 22.317], [-9.93, -2.861, 22.317], [-11.006, -5.127, 22.317], [-12.082, -7.392, 22.317], [-13.158, -9.658, 22.317], [-11.544, -0.595, 22.317], [-12.62, -2.861, 22.317], [-13.696, -5.127, 22.317], [-9.212, -8.903, 24.504], [-10.288, -11.169, 24.504], [-8.674, -2.105, 24.504], [-9.75, -4.371, 24.504], [-10.826, -6.637, 24.504], [-11.902, -8.903, 24.504], [-12.979, -11.169, 24.504], [-11.364, -2.105, 24.504], [-12.441, -4.371, 24.504], [-13.517, -6.637, 24.504], [-6.522, -8.903, 24.504], [-7.598, -11.169, 24.504], [-14.055, -2.105, 24.504], [-7.06, -4.371, 24.504], [-8.136, -6.637, 24.504]]}, "structure_relaxed_by_DFT": {"cell_angstrom": [[-8.071, 0.0, 0.0], [0.0, -11.329, 0.0], [0.0, 0.0, 30.005]], "elements": ["O", "O", "O", "O", "La", "La", "O", "O", "Sc", "Sc", "Sc", "Sc", "O", "O", "La", "La", "O", "O", "O", "O", "O", "O", "O", "O", "La", "La", "O", "O", "Sc", "Sc", "Sc", "Sc", "O", "O", "La", "La", "O", "O", "O", "O", "O", "O", "O", "O", "La", "La", "O", "O", "Sc", "Sc", "Sc", "Sc", "O", "O", "La", "La", "O", "O", "O", "O", "O", "O", "O", "O", "La", "La", "O", "O", "Sc", "Sc", "Sc", "Sc", "O", "O", "La", "La", "O", "O", "O", "O", "Rh", "Rh", "Rh", "Rh", "Rh", "Rh", "Rh", "Rh", "Rh", "Rh", "Rh", "Rh", "Rh", "Rh", "Rh", "Rh", "Rh", "Rh", "Rh", "Rh", "Rh", "Rh", "Rh", "Rh", "Rh", "Rh", "Rh", "Rh", "Rh", "Rh", "Rh", "Rh", "Rh", "Rh", "Rh", "Rh", "Rh", "Rh", "Rh", "Rh", "Rh", "Rh", "Rh", "Rh", "Rh", "Rh", "Rh", "Rh", "Rh", "Rh", "Rh", "Rh", "Rh", "Rh", "Rh", "Rh", "Rh", "Rh", "Rh", "Rh"], "positions_angstrom": [[-4.155, -4.773, 5.501], [-4.155, -10.438, 5.501], [-7.952, -4.773, 5.5], [-7.952, -10.438, 5.5], [-2.018, -11.22, 6.211], [-2.018, -5.555, 6.211], [-6.054, -2.327, 6.114], [-6.054, -7.992, 6.114], [-7.97, -2.997, 6.434], [-7.97, -8.661, 6.434], [-4.138, -2.997, 6.433], [-4.138, -8.661, 6.433], [-2.018, -3.208, 6.499], [-2.018, -8.872, 6.499], [-6.055, -5.694, 6.536], [-6.055, -0.03, 6.536], [-3.653, -1.199, 7.526], [-3.653, -6.863, 7.526], [-0.382, -1.199, 7.526], [-0.382, -6.863, 7.526], [-4.447, -3.946, 8.154], [-4.447, -9.61, 8.154], [-7.659, -3.947, 8.153], [-7.659, -9.612, 8.153], [-2.019, -2.731, 8.971], [-2.019, -8.396, 8.971], [-6.054, -0.566, 9.076], [-6.054, -6.23, 9.076], [-8.049, -5.694, 9.234], [-8.049, -0.029, 9.234], [-4.059, -5.694, 9.233], [-4.059, -0.029, 9.233], [-2.018, -5.135, 9.326], [-2.018, -10.8, 9.326], [-6.054, -2.891, 9.602], [-6.054, -8.556, 9.602], [-3.618, -1.675, 10.446], [-3.618, -7.339, 10.446], [-0.418, -1.675, 10.446], [-0.418, -7.339, 10.446], [-4.45, -4.514, 10.974], [-4.431, -10.19, 10.989], [-7.666, -4.51, 10.968], [-7.686, -10.188, 10.988], [-2.028, -0.078, 11.823], [-2.027, -5.715, 11.899], [-6.058, -2.296, 12.035], [-6.061, -8.027, 12.08], [-0.022, -2.843, 12.152], [-0.04, -8.517, 12.17], [-4.031, -2.844, 12.153], [-4.016, -8.522, 12.177], [-2.027, -3.368, 12.266], [-2.027, -9.071, 12.344], [-6.065, -5.608, 12.413], [-6.063, -11.27, 12.417], [-3.642, -1.111, 13.299], [-3.638, -6.845, 13.354], [-0.431, -1.109, 13.293], [-0.391, -6.808, 13.294], [-4.42, -4.041, 13.846], [-4.366, -9.648, 13.957], [-7.683, -4.024, 13.825], [-7.798, -9.648, 13.967], [-2.05, -2.822, 14.731], [-2.035, -8.525, 14.815], [-6.079, -0.44, 14.772], [-6.051, -6.108, 14.798], [-0.076, -5.687, 15.009], [-0.052, -0.092, 15.066], [-3.984, -5.706, 15.041], [-4.037, -0.076, 15.072], [-2.03, -5.148, 14.999], [-2.052, -10.907, 15.432], [-6.063, -2.816, 15.17], [-6.097, -8.418, 15.159], [-3.878, -1.955, 15.86], [-3.792, -7.505, 16.131], [-0.212, -1.97, 15.842], [-0.262, -7.474, 15.963], [-9.241, -8.943, 17.989], [-10.345, -11.156, 17.62], [-8.749, -2.104, 17.806], [-9.875, -4.381, 17.881], [-11.048, -6.596, 17.917], [-11.9, -8.956, 17.752], [-13.137, -11.125, 17.895], [-11.557, -2.062, 17.851], [-12.57, -4.37, 17.878], [-13.739, -6.538, 17.969], [-6.566, -8.908, 17.978], [-7.694, -11.127, 17.954], [-14.209, -2.061, 18.024], [-7.198, -4.352, 17.878], [-8.275, -6.649, 17.86], [-7.981, -8.144, 20.127], [-9.092, -10.397, 20.106], [-7.502, -1.325, 20.134], [-8.573, -3.59, 20.043], [-9.648, -5.873, 20.04], [-10.667, -8.153, 20.109], [-11.757, -10.393, 19.965], [-10.156, -1.322, 19.969], [-11.25, -3.577, 20.05], [-12.332, -5.848, 20.122], [-13.346, -8.143, 20.09], [-6.37, -10.413, 20.137], [-12.836, -1.33, 20.109], [-13.938, -3.599, 20.115], [-6.967, -5.857, 20.089], [-6.675, -7.394, 22.249], [-7.751, -9.66, 22.249], [-6.136, -0.596, 22.249], [-7.213, -2.862, 22.249], [-8.289, -5.128, 22.249], [-9.365, -7.394, 22.249], [-10.441, -9.66, 22.249], [-8.827, -0.596, 22.249], [-9.903, -2.862, 22.249], [-10.979, -5.128, 22.249], [-12.056, -7.394, 22.249], [-13.132, -9.66, 22.249], [-11.517, -0.596, 22.249], [-12.594, -2.862, 22.249], [-13.67, -5.128, 22.249], [-9.186, -8.904, 24.436], [-10.262, -11.17, 24.436], [-8.648, -2.107, 24.436], [-9.724, -4.373, 24.436], [-10.8, -6.638, 24.436], [-11.876, -8.904, 24.436], [-12.952, -11.17, 24.436], [-11.338, -2.107, 24.436], [-12.414, -4.373, 24.436], [-13.49, -6.638, 24.436], [-6.495, -8.904, 24.436], [-7.572, -11.17, 24.436], [-14.029, -2.107, 24.436], [-7.033, -4.373, 24.436], [-8.11, -6.638, 24.436]]}, "notes_on_the_results": {"warnings": ["The ceramic's top, from which the height is taken, is at its highest O, and 0.21 Å above the bare face's. Of the atoms in its outer 1 Å, 2 of 6 O have risen by 0.13 to 0.22 Å and 1 of 6 O has sunk by 0.29 Å. The rest have kept their heights within 0.1 Å."]}, "run_times": ["search of a film's placings with PET-MAD (140 atoms): 91 s on 16 vCPUs (Intel Xeon).", "r²SCAN+rVV10 relaxation of a slab, 5 runs (60 to 140 atoms): 24 to 482 s each on 16 vCPUs (AMD EPYC, Intel Xeon).", "r²SCAN+rVV10 levels of a slab (140 atoms): 141 s on 16 vCPUs (Intel Xeon)."]}